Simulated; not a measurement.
{"formula": "SrCo2P2", "space_group": "I4/mmm", "property": "relaxed structure and formation energy", "method": {"name": "r²SCAN", "program": "dft", "known_error": "On magnetic metals in our tests, it missed measured formation enthalpies by 0.08 eV per atom and volumes by 2% on average."}, "notes": ["A learned potential took the relaxation's first steps, and DFT finished it. No distortion of lower symmetry was looked for, except any that an order of spins or orbitals brings, so the crystal may be unstable against one.", "The hull is built from a list of measured and predicted phases of these elements, in the same method. Most of those were relaxed by a learned potential and then loosely by DFT, which in a few left the potential's cell as it was.", "In our tests the cohesive energies of 22 transition metals missed by 0.4 eV per atom on average, and a compound carries its elements' errors in proportion.", "The states at the Fermi level are averaged over about 0.1 eV.", "r²SCAN puts the magnetic metals Cr, Fe and Co too low in energy beside many of their compounds, so one that has been made can seem unstable, most of all where that element is among its competing phases. In our tests, the formation energies of CoSb, Co₂P, Zr₂Co, HfCo₂, FeGe, FeSi and Cr₃Si lay about 0.1 to 0.2 eV per atom above measured ones, but those of Pt's alloys with Cr or Fe (CrPt₃, FePt, FePt₃ and Fe₃Pt) lay about as far below.", "r²SCAN can give a metal moments that are too large, or that the real one lacks, and can choose the wrong order."], "caution": "Some of these results are doubtful; see the notes after them.", "structure": {"cell": {"a": 3.791, "c": 11.459}, "sites": [["Sr", "2a", 0, 0, 0], ["Co", "4d", 0, 0.5, 0.25], ["P", "4e", 0, 0, 0.3462]], "relaxed_in": "r²SCAN", "before_relaxation": {"source": "a measured one from the Crystallography Open Database", "space_group": "I4/mmm", "cell": {"a": 3.794, "c": 11.61}, "sites": [["Sr", "2a", 0, 0, 0], ["Co", "4d", 0, 0.5, 0.25], ["P", "4e", 0, 0, 0.3525]]}}, "values": {"formation_energy_eV_per_atom": -0.846, "energy_above_hull_meV_per_atom": 0, "cohesive_energy_eV_per_atom": 4.45, "band_gap_eV": 0.0, "states_at_fermi_level_per_eV_per_atom": 0.47, "unenhanced_sommerfeld_coefficient_mJ_per_K2_per_mol_of_atoms": 1.12, "density_g_per_cm3": 5.39, "volume_Å3_per_atom": 16.47, "magnetic_order": "ferromagnetic", "kind_of_order_is_decided_in_this_method": false, "net_moment_μB_per_formula_unit": 1.11, "dimensions_of_bonding": 3, "is_polar": false, "nearest_neighbours_Å": {"Co–P": 2.19, "Sr–P": 3.21}, "neighbours": {"Sr": "8 P at 3.21 Å [SrP₈ cube]", "Co": "4 P at 2.19 Å and 4 Co at 2.68 Å [CoP₄ tetrahedron, angles 105 to 120°]", "P": "4 Co at 2.19 Å and 4 Sr at 3.21 Å"}, "shortest_distances_of_other_pairs_Å": {"Sr–Co": 3.44, "Sr–Sr": 3.79}, "lowest_mixture_of_other_formulas": [{"formula": "Co2P", "space_group": "Fm-3m", "share_of_atoms": 0.6, "formation_energy_eV_per_atom": -0.455, "structure_is_by_analogy": true}, {"formula": "SrP", "space_group": "P-62m", "share_of_atoms": 0.4, "formation_energy_eV_per_atom": -1.251, "structure_is_from": "the Materials Project"}], "energy_above_that_mixture_meV_per_atom": -72}, "measured": ["Measured at an unlisted temperature: a = 3.794 Å and c = 11.610 Å (Zeitschrift für Naturforschung B 35, 141, 1980; COD 7221160). The relaxed volume is 1.5% smaller. In the measured cell, the relaxed fractional coordinates put every atom within 0.08 Å of its measured place.", "Measurements find no magnetic order, at 4.2 K, by magnetisation measurements (Imai et al., arXiv:1402.2039, 2014).", "The measured pressure of the first change of structure is about 10 GPa, to a collapsed tetragonal phase, at room temperature, by x-ray diffraction, on a single crystal (Huyan et al., arXiv:2411.05981, 2024).", "The measured Sommerfeld coefficient is about 40 mJ/K² per mole of formula units, from the specific heat (quoted by Götze et al., Physical Review B, 2021).", "Measured: Sommerfeld coefficient 7.92 mJ/(K²·mol of atoms).", "Measured: volume 16.71 Å³/atom (diffraction)."], "notes_on_the_results": {"notes": ["The formation energy is relative to fcc Sr (ferromagnetic in r²SCAN, unlike the real metal; the moments lower it by about 8 meV per atom), ferromagnetic fcc Co (lower in r²SCAN than its usual form) and black P (measured enthalpies start from red P or else from white P, which lies higher).", "The Co₂P in the mixture lies 50 meV per atom below a measured form, which is in space group Pnma (COD 9009202).", "Learned potentials relaxed some other structures of this formula and put them higher, and DFT didn't calculate them. The nearest is in space group P3_221, and is estimated to lie about 115 meV per atom higher.", "The relaxed crystal is itself among the listed phases, one from the Materials Project, and the Materials Project or the COD lists a sample in its space group.", "The magnetic order is undecided, since the lowest states are too close to rank with confidence."]}, "run_times": {"relaxation_and_ground_state": ["r²SCAN single point, 11 runs: from 6 s (5 atoms, 512 k-points, light settings) to 46 s (5 atoms, 972 k-points, spin-polarised) on 4 vCPUs, summing to 4.1 min.", "r²SCAN single point, 7 runs (spin-polarised): from 11 s (10 atoms, 288 k-points, light settings) to 29 s (10 atoms, 800 k-points) on 16 vCPUs (AMD EPYC), summing to 2.7 min.", "r²SCAN relaxation (5 atoms, 512 k-points, spin-polarised, 7 steps): 2.0 min on 4 vCPUs (AMD EPYC).", "r²SCAN relaxation, 2 runs (spin-polarised): 75 s (10 atoms, 256 k-points, 7 steps) and 2.5 min (20 atoms, 147 k-points, 6 steps) on 16 vCPUs (AMD EPYC).", "r²SCAN single point with band energies (5 atoms, 1,600 k-points, bands at 210 k-points, spin-polarised): 15 s on 16 vCPUs (AMD EPYC).", "Together these used 2.2 vCPU-hours."]}}